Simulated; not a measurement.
{"fragment": "SiCl4", "formula": "SiCl4", "covered_by": "W*, 23 in the cell, or 18.5 a nm²", "face": "tetragonal WSi₂(112)", "about": "Part of a network of reactions for the thermal atomic layer deposition of WSi2 on itself. The slab was cut from the crystal at rev-vdW-DF2's lattice (a = 3.226, c = 7.858 Å), and is 8.4 Å thick, with its lowest 57% of atoms held and Si outermost. In rev-vdW-DF2 it had the lowest surface energy of 19 endings of 9 low-index faces that aren't polar, each in its smallest cell, at chemical potentials midway between those of the film's equilibria with its two neighbouring solids. In rev-vdW-DF2's tests of this slab with Cl, CO and an adatom, a finer k-mesh than the energies' moved an energy of adsorption by up to 0.005 eV (0.3%), a wider cell (where the site was the same) by 0.04 eV (2.4%), and more held layers by 0.09 eV (5.5%), where the percentages are of those energies' mean size. Its outer atoms shift off their symmetric places, in patterns that lie within 0.02 eV a cell of one another. The film is taken to be this form of the crystal, though it may grow in another, or be amorphous.", "method": "Plane-wave PAW DFT in our DFT code. rev-vdW-DF2 made the structures and vibrations, from starts that learned potentials proposed, and r²SCAN+rVV10, optB88-vdW and RPBE are single points on those structures. optB88-vdW is close kin to rev-vdW-DF2, so their agreement shows little. RPBE has no dispersion, so it binds large fragments too weakly, to the slab and to each other. A star marks what is adsorbed. Energies are electronic, with no zero-point energy unless they say so. PET-MAD ran with D3 dispersion. The slab is W24Si60, with its lowest 48 atoms held, in a cell of 1.24 nm² by 30 Å, with a dipole correction. Its k-mesh is 2×2 shifted for structures and 3×3 for energies, which are extrapolated from a Gaussian smearing of 0.2 eV. Each energy had a search for lower electronic states. rev-vdW-DF2's also tested for a magnet, and the other methods have spin only where it found one. In a bond or a structure the slab's atoms are marked (s) and the layer's (l), and z is from the slab's highest atom under the layer alone. Atoms count as bonded within 1.22 times the sum of their covalent radii plus 0.1 Å, and hollows of different stacking aren't told apart. Wavenumbers are with the slab held still, so by the reduced mass the stretch of a bond to one of its atoms is too low, by up to about half where that atom is much the lighter. The layer is held still too, so the stretch of a heavy atom's bond to one of its light atoms can be several times too low. The layer serves as the surface. Its atoms stay near their places in the lowest arrangement found in which all touch the slab, and none of the slab's moves by over about 1.8 Å. Each energy is taken against that layer alone. Whatever the equation names is added to the whole layer. Whether such a layer would form, or last at a process's temperature, isn't tested here.", "the_layer_alone_in_rev-vdW-DF2": {"copies_by_their_bonds": {"W to 1 Si": 8, "W to 5 Si and 2 W": 5, "W to 2 Si": 4, "W to 3 Si and 1 W": 3, "W to 2 Si and 1 W": 2, "W to 5 Si and 1 W": 1}, "contacts_of_bonding_length_between_copies": {"W–W": 73}}, "known_errors": ["Against 9 binding energies of H, O and small molecules on Ru, Rh and Ir, derived from measurements, the mean absolute error was 0.33 eV (29% of the mean size) in rev-vdW-DF2, 0.49 (43%) in r²SCAN+rVV10, 0.33 (29%) in optB88-vdW and 0.29 (25%) in RPBE. In rev-vdW-DF2, all of them were too strong. RPBE's error is mostly that of NH₃ and two alkanes, which it binds too weakly or not at all. In rev-vdW-DF2, 7 differences between them of over 0.2 eV (0.61 on average) were 25% off, and 100% had the right sign. So rev-vdW-DF2 missed our pass mark (0.2 eV and 25%, with differences under 50% off and 85% right in sign). Trends between faces are barely tested. No measured case had a halogen, a precursor or a large ligand, or was on Mo or a compound.", "That check is of clean faces. Among spectators only two values were checked, water's binding among O on Ru and CO's barrier to burning among O on Rh (with 0.44 of a layer, against the measured 0.5), and the mean absolute error was 0.18 eV (20% of the mean size) in rev-vdW-DF2, 0.33 (37%) in r²SCAN+rVV10, 0.18 (21%) in optB88-vdW and 0.27 (30%) in RPBE. These are too few for a pass.", "A lower arrangement may exist. A fragment that is no step's reactant has seldom had such a start.", "Of 161 random states and tops on covered faces, a search twice as long from another seed found one lower by over 0.1 eV for 29 (18%), by 1.12 eV at most, and only a higher one for 25. It found one for 1 of the 2 that had none.", "In 14 random cases with no spin in the narrower cells, VASP's r²SCAN+rVV10 gave the saddles' heights over their two ends within 0.008 eV of this program's on average (1.0% of their mean size), and 0.04 eV at worst."], "search": "The learned potential PET-MAD relaxed 112 starts, and then 96 changes to the lowest. The starts brought the free molecule down onto the layer, so a lower form may lie behind a barrier. Another learned potential relaxed the lowest again, with more starts. DFT relaxed 5 of the proposed structures.", "reaction": "SiCl4(g) → SiCl4*", "its_energy_eV": {"covered": {"rev-vdW-DF2": -1.33, "r²SCAN+rVV10": -1.52, "optB88-vdW": -1.41, "RPBE": -0.41, "range": "1.11 eV, 95% of their mean size (0.19 eV without RPBE)", "signs": "agree"}, "clean": {"rev-vdW-DF2": -0.41, "r²SCAN+rVV10": -0.43, "optB88-vdW": -0.52, "RPBE": 0.23}}, "rise_from_the_clean_face_eV": {"rev-vdW-DF2": -0.92, "r²SCAN+rVV10": -1.1, "optB88-vdW": -0.89, "RPBE": -0.64, "range": "0.46 eV, 52% of their mean size (0.21 eV without RPBE)", "signs": "agree"}, "in_rev-vdW-DF2": {"bonded": "Cl to 1 W (×2)", "bonded_on_the_clean_face": "no bond to the slab", "bonds_to_the_slab_Å": {"Cl3–W(l)": [2.46], "Cl5–W(l)": [2.5]}, "own_bonds_Å": {"Cl1–Si2": 2.03, "Si2–Cl3": 2.17, "Si2–Cl4": 2.05, "Si2–Cl5": 2.14}, "bader_charge_e": -0.25, "bader_charges_e": {"Cl1": -0.72, "Si2": 2.61, "Cl3": -0.71, "Cl4": -0.7, "Cl5": -0.72}, "work_function_eV": {"the_layer_alone": 4.53, "with_it": 3.94}, "wavenumbers_cm-1": "21 35 47 52 78 95 125 151 160 198 212 249 432 520 582", "structure_Å": "Cl1 0.00 0.00 5.72; Si2 1.89 0.71 5.94; Cl3 3.31 -0.67 5.07; Cl4 2.34 1.03 7.91; Cl5 2.08 2.59 4.93; W(l) 3.33 -0.65 2.61; W(l) 1.54 2.40 2.49"}, "notes": ["SiCl4* is bound differently on the clean face (no bond to the slab), so the two faces' values are of unlike states."], "doubts": ["Some of these results are doubtful; see the notes after them."], "notes_on_the_results": {"doubts": ["In rev-vdW-DF2 3 of 5 starts of SiCl4* didn't stay as they were. The lowest of those became SiCl2* + 2 Cl*, 4.92 eV below the given state, which may be short-lived.", "On PET-MAD 26 of 112 starts of SiCl4* broke up, so it may split as it lands. Its state is only the lowest that stayed whole.", "The layer itself may not last. In rev-vdW-DF2 a structure of it in which a copy rose out of contact with the slab lay 0.14 eV lower, and was set aside."]}, "run_times": ["a search for a fragment's layers with the learned potential PET-MAD (112 atoms): 5,081 s on 16 vCPUs (AMD EPYC).", "anneals by molecular dynamics, and relaxations with a learned potential, and not DFT (107 atoms): 39 s on one shared H100.", "relaxations with a learned potential, and not DFT, 2 runs (107 to 112 atoms): 2 to 26 s each on one shared H100.", "rev-vdW-DF2 relaxation of a slab in our DFT code, 9 runs (107 to 112 atoms): 163 to 599 s each on 16 vCPUs (AMD EPYC, Intel Xeon).", "rev-vdW-DF2 single point on a slab in our DFT code, with a search for lower electronic states, 4 runs (107 to 112 atoms): 38 to 742 s each on 16 vCPUs (AMD EPYC, Intel Xeon).", "a search for a fragment's poses with the learned potential PET-MAD (112 atoms): 1,079 s on 16 vCPUs (AMD EPYC).", "r²SCAN+rVV10 single point on a slab in our DFT code, with a search for lower electronic states, 2 runs (107 to 112 atoms): 194 to 255 s each on 16 vCPUs (AMD EPYC).", "optB88-vdW single point on a slab in our DFT code, with a search for lower electronic states, 2 runs (107 to 112 atoms): 68 to 81 s each on 16 vCPUs (AMD EPYC).", "RPBE single point on a slab in our DFT code, with a search for lower electronic states, 2 runs (107 to 112 atoms): 72 to 191 s each on 16 vCPUs (AMD EPYC, Intel Xeon).", "rev-vdW-DF2 force constants of an adsorbate by finite differences in our DFT code (112 atoms): 1,103 s on 16 vCPUs (Intel Xeon)."]}